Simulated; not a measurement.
{"formula": "Dy4GaSbS9", "space_group": "Aea2", "property": "relaxed structure and ground state", "method": {"name": "revPBE", "program": "our DFT code", "in_general": "The crystal is relaxed with density functional theory in our DFT code, a plane-wave PAW code, using revPBE, a GGA functional, with spin. DFT starts from a learned potential's guess (PET-MAD or PET-OMat) where that lies near the starting structure, and from the starting structure too where the guess goes far. A few collinear magnetic orders are tried wherever a moment survives, and the relaxation keeps the starting symmetry unless such an order lowers it. All this is at 0 K, for perfectly ordered crystals, without zero-point energy, spin–orbit coupling, a Hubbard U or long-range dispersion forces.", "caveats": ["Holding 4f in the core can leave false steps in formation energy against La and Lu, which keep it in the valence. We haven't measured them in revPBE. A frozen 4f shell overstates the lanthanides' contraction. In our r²SCAN tests against measured cells, insulators' volumes were typically 2% too large with Pr or Nd and 1 to 2% too small with Dy to Tm, against 0.5% too large with Y, La or Lu.", "Our PAW files hold the 4f electrons of Dy in the core, as those of a trivalent ion, so its 4f moments and levels are left out unless a method treats that shell by name."]}, "notes": ["Dy is calculated as trivalent, with its 4f electrons held in the core, so their moment and levels are left out. Its PAW file is pslibrary's, regenerated by Quantum ESPRESSO 7.5's atomic code with an added f projector that was set by agreement with VASP.", "Holding 4f in the core can leave false steps in formation energy against La and Lu, which keep it in the valence. We haven't measured them in revPBE. A frozen 4f shell overstates the lanthanides' contraction. In our r²SCAN tests against measured cells, insulators' volumes were typically 2% too large with Pr or Nd and 1 to 2% too small with Dy to Tm, against 0.5% too large with Y, La or Lu."], "values": {"volume_Å3_per_atom": 22.89, "density_g_per_cm3": 5.47, "formation_energy_eV_per_atom": -1.483, "band_gap_eV": 2.28, "least_direct_gap_eV": 2.31, "magnetic_order_without_4f_moments": "none"}, "structure": {"cell": {"a": 13.638, "b": 14.023, "c": 14.362}, "sites": [["Dy", "8b", 0.0981, 0.1705, 0], ["Dy", "8b", 0.1052, 0.1091, 0.4563], ["Dy", "8b", 0.1896, 0.164, 0.7205], ["Dy", "8b", 0.1908, 0.3894, 0.4931], ["Ga", "8b", 0.0894, 0.3934, 0.2283], ["Sb", "8b", 0.1137, 0.4188, 0.7682], ["S", "4a", 0, 0, 0.0065], ["S", "4a", 0, 0, 0.6357], ["S", "8b", 0.0181, 0.1928, 0.8186], ["S", "8b", 0.0712, 0.2553, 0.5747], ["S", "8b", 0.0833, 0.0932, 0.2623], ["S", "8b", 0.0989, 0.4094, 0.9402], ["S", "8b", 0.1882, 0.299, 0.1334], ["S", "8b", 0.1972, 0.4842, 0.3172], ["S", "8b", 0.2451, 0.231, 0.3892], ["S", "8b", 0.2448, 0.0578, 0.072]], "relaxed_in": "revPBE", "starting_structure": "a measured one from the Crystallography Open Database", "before_relaxation": {"space_group": "Aea2", "cell": {"a": 13.476, "b": 13.81, "c": 14.011}, "sites": [["Dy", "8b", 0.1007, 0.1714, 0], ["Dy", "8b", 0.1037, 0.1111, 0.448], ["Dy", "8b", 0.183, 0.1655, 0.717], ["Dy", "8b", 0.1869, 0.3905, 0.4901], ["Ga", "8b", 0.0917, 0.3945, 0.2268], ["Sb", "8b", 0.113, 0.4199, 0.7597], ["S", "4a", 0, 0, 0.0085], ["S", "4a", 0, 0, 0.6344], ["S", "8b", 0.0104, 0.1956, 0.8212], ["S", "8b", 0.0681, 0.2534, 0.5738], ["S", "8b", 0.0818, 0.0944, 0.2499], ["S", "8b", 0.0991, 0.4103, 0.9335], ["S", "8b", 0.1902, 0.301, 0.1311], ["S", "8b", 0.1966, 0.4888, 0.3156], ["S", "8b", 0.2453, 0.2338, 0.3845], ["S", "8b", 0.2485, 0.0574, 0.0693]]}}, "measured": ["Measured at an unlisted temperature: a = 13.476 Å, b = 13.810 Å and c = 14.011 Å (Chen et al., Journal of the American Chemical Society, 2011; COD 4105843). The relaxed volume is 5.3% larger. In the measured cell, the relaxed fractional coordinates put every atom within 0.14 Å of its measured place."], "notes_on_the_results": {"notes": ["Relaxed Dy₄GaSbS₉: space group Aea2, 60 atoms in the primitive cell, 22.89 Å³ per atom, 5.47 g/cm³", "Neighbours: Dy1 has 7 S (6 at 2.74 to 2.90 and 1 at 3.46 Å) [2 more S at 3.93 to 3.94 Å]. Dy2 has 7 S (6 at 2.70 to 2.81 and 1 at 3.32 Å) [2 more S at 3.78 to 3.80 Å]. Dy3 has 8 S (6 at 2.75 to 2.94 and 2 at 3.31 to 3.67 Å). Dy4 has 7 S at 2.72 to 3.04 Å. Ga has 4 S (1 at 2.30, 2 at 2.33 and 1 at 2.34 Å) [GaS₄ tetrahedron, angles 105 to 114°]. Sb has 4 S (2 at 2.48, 1 at 2.69 and 1 at 2.83 Å) [SbS₄, all to one side, with angles of 81 to 160°]. S1 has 4 Dy (2 at 2.74 and 2 at 3.04 Å). S2 has 2 Ga at 2.34 Å (111° apart) and 4 Dy (2 at 3.32 and 2 at 3.67 Å). S3 has 1 Ga at 2.30 Å and 2 Dy at 2.76 and 2.84 Å. S4 and S9 have 4 Dy at 2.70 to 2.94 Å. S5 has 2 Sb at 2.48 and 2.69 Å and 2 Dy at 2.81 and 3.31 Å. S6 has 1 Sb at 2.48 Å and 4 Dy (3 at 2.80 to 2.98 and 1 at 3.46 Å). S7 has 1 Ga at 2.33 Å and 3 Dy (1 at 2.81 and 2 at 2.90 Å). S8 has 1 Ga at 2.33 Å, 1 Sb at 2.83 Å and 2 Dy at 2.86 and 2.88 Å. S10 has 4 Dy (1 at 2.72, 1 at 2.73 and 2 at 2.75 Å). The shortest Dy–Sb distance is 3.78 Å, Sb–Sb 3.85 Å, Ga–Ga 3.86 Å and Dy–Ga 3.89 Å.", "Formation energy: −1.483 eV per atom, from hcp Dy (space group P6_3/mmc), α-Ga (space group Cmce), rhombohedral Sb (space group R-3m) and orthorhombic S₈ (space group Fddd).", "Magnetism: no moments survive from a start with parallel spins. Dy's 4f moment is left out, since its 4f electrons are held in the core.", "Band gap (revPBE): 2.28 eV, indirect, from a point near k = (0.33, 0, 0.05) to the zone-boundary point k = (0, 0, 1). The least direct gap is 2.31 eV, at the zone-boundary point k = (0, 0, 1). Here k is in the reciprocal axes of the conventional cell."]}, "run_times": {"this_calculation": ["The learned potential PET-OMat, first guess at the structure, which DFT may not use (60 atoms): 9 s on 4 vCPUs (Intel Xeon).", "Our DFT code, revPBE single point, 2 runs (60 atoms): 39 s (32 k-points) and 79 s (8 k-points, spin-polarised) on 16 vCPUs.", "Our DFT code, revPBE relaxation (60 atoms, 8 k-points, 9 steps): 3.2 min on 16 vCPUs (AMD EPYC).", "Our DFT code, revPBE single point with band energies, 3 runs (60 atoms, 8 k-points): from 3.3 min (bands at 26 k-points) to 8.0 min (bands at 27 k-points) on 16 vCPUs, summing to 15 min.", "Together these used 5.5 vCPU-hours."]}}